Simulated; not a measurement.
{"formula": "V2Co3Al", "space_group": "Cmmm", "property": "magnetic moments under pressure", "method": {"name": "r²SCAN, from cells of slightly less and more volume with the shape and atoms relaxed, at 0 K", "program": "dft", "known_error": "In our tests of r²SCAN on three strongly magnetic metals, the net moment's fall with pressure was within 12% of the measured one in two of them, but three times too small in YFe₂, and in 29 crystals whose d ln m/d ln V was 1 or more, another meta-GGA found no magnetic order in half, and typically differed by a factor of two in the rest."}, "notes": ["The remaining notes are on the crystal's structure and ground state.", "r²SCAN puts the magnetic metals Cr, Fe and Co too low in energy beside many of their compounds, so one that has been made can seem unstable, most of all where that element is among its competing phases.", "r²SCAN can give a metal moments that are too large, or that the real one lacks, and can choose the wrong order."], "values": {"log_moment_slope_with_log_volume": 0.75, "hydrostatic_bulk_modulus_GPa": 202}, "structure": {"cell": {"a": 4.088, "b": 12.132, "c": 2.867}, "sites": [["V", "4i", 0, 0.3343, 0], ["Co", "2c", 0.5, 0, 0.5], ["Co", "4j", 0, 0.1705, 0.5], ["Al", "2a", 0, 0, 0]], "relaxed_in": "r²SCAN", "starting_structure": "a calculated one from the Alexandria database"}, "ground_state": {"method": "r²SCAN", "program": "dft", "energy_above_hull_meV_per_atom": 55, "magnetic_order": "ferromagnetic"}, "notes_on_the_results": {"notes": ["With 2% less and more volume (steps of 0.02 in ln V), and the shape and atoms relaxed, in the same magnetic order, the pressure changes by +4.22 and −3.85 GPa, which is a bulk modulus of 202 GPa. Each 1% of volume changes a by 0.32%, b by 0.31% and c by 0.37%.", "The integral of the spin density's size, which is 0.82 μB per atom, changes by −1.41% when squeezed and by +1.60% when stretched, so d ln m/d ln V is 0.75. The net moment changes by −0.001 and +0.001 μB per formula unit."]}, "run_times": {"this_property": ["r²SCAN relaxation in a fixed cell, 6 runs (6 atoms, 1,188 k-points, spin-polarised): from 13 s (2 steps) to 42 s (4 steps) on 16 vCPUs (Intel Xeon), summing to 2.3 min."]}}